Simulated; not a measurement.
{"what": "The least recoil energy that knocks HfF off a surface, as in sputtering and in the ion step of plasma atomic layer etching", "surface": "a rearranged form of amorphous HfO₂ with F, then modified (O replaced by 2 F: 4 in the cell, or 3.3 per nm²)", "kick": "It's given to the group HfF, led by its Hf, along the outward normal. All its atoms get the same velocity, whereas a real collision usually hits one. Of a recoil of the Hf alone, only 90% would be the motion of the group as a whole, so its threshold could be quite different.", "series": "Other records change the material, its ending, the modifier, its coverage, the kicked atoms or the angle.", "method": "Born–Oppenheimer molecular dynamics in plane-wave PAW DFT, with r²SCAN in VASP, a cutoff of 400 eV and no dipole correction. It has Γ alone, Gaussian smearing of 0.08 eV, whose free energy it follows, and the PAW files F, H, Hf_pv and O.", "search": "The kicked atoms are given one common velocity, and the rest start still, at 0 K. Velocity Verlet moves them on VASP's forces, with no thermostat and a time step that keeps each move under about 0.1 Å. As bonds stretch, the electrons are solved again from spin-polarised starts, and a lower state is taken. A trial near the threshold then goes back to about where that state became the lower. The energy that it still gains is added to the outward motion of the kicked atoms and their ligands. A trial ends once the leading atom has turned back, or has come clear, with whatever it carries, by 2.5 Å more than the covalent radii's sum and at least 4 Å, or by 0.8 Å less once it's over the whole slab and pulled by under 0.2 eV/Å. One that does neither in 1.6 ps or 700 steps, or that nears the slab's next image, counts as not leaving. One that is clear counts as leaving if it has energy to spare. That is its kinetic energy along the normal, less the binding that remains and the numerical drift of the total energy, of which a hot molecule, or one with atoms that weren't kicked, is charged only its rise's share. The binding comes from the slab and the fragment calculated apart, each neutral and as it stands. Kicks are tried until one that takes it off and one that doesn't lie within 6%. That assumes that a stronger kick never does less, which can fail where the atom runs into others or can take them with it. Where that seemed likely, a weaker kick was tried too.", "limits": "This is one site and one direction, and counts only the first flight. What leaves is taken to be neutral, and the electrons stay in their lowest state that was found. Their total spin is free to change, which a real flight may be too quick for, and would then cost more. There are no vibrations, which would spread the threshold, and no spin–orbit coupling, which would lower it for a heavy open-shell atom. It isn't the ion energy at which sputtering begins, since an ion passes on only part of its energy, and that has to be turned outwards.", "check_against_measurements": "Three thresholds in r²SCAN were checked against electron-beam damage. A threshold's largest part is the energy to free an atom, which was checked by 24 elements' cohesive energies, without zero-point or spin–orbit terms. In r²SCAN those are a mean of 0.36 eV (6%) off, and the differences between elements 0.51 eV (25%), of which 94% have the right sign. The three thresholds meet the marks that were set beforehand, and those differences miss theirs, of 20%. Neither check has a surface of this sort, so it's unchecked.", "slab": "Hf₂₈F₁₆H₆O₅₁, over 119 Å². The slab was cut from a glass that the learned potential PET-MAD-S 1.6 quenched from the melt, and that r²SCAN+rVV10 relaxed to zero stress. Its lower part is held, and carries three split water molecules. That potential placed the water, and annealed the slab, and r²SCAN+rVV10 then chose among several forms. The top's F atoms took the places of the hydroxyls from four split water molecules. This is one patch of 1.2 nm² of one glass, whose sites differ from each other and from other patches'. All that, and any count in its name, describes the surface as it was first made. A further search with nothing added, on learned potentials and then in DFT, found a rearranged form, which is the start here. Its energy against the first, in eV a cell, is -0.29 in r²SCAN+rVV10, -0.28 in RPBE and -0.23 in rev-vdW-DF2. Back bonds broken: 5 Hf–F and 4 Hf–O. New ones: 3 Hf–O and 4 Hf–F. A real surface needn't have this form. The modified layer is the lowest, in r²SCAN+rVV10 in our DFT code, of those that learned potentials proposed after 7,514 trial structures. A plasma leaves a layer that is less ordered, and often thicker. Its lattice is r²SCAN+rVV10's, from our DFT code. Its free atoms were relaxed in r²SCAN in VASP, to a largest force of 0.03 eV/Å.", "threshold_in_r²SCAN": {"eV": 15.0, "between_eV": [14.51, 15.31], "found": "where the spare energy vanishes, by interpolation", "the_Hf_leaves_just_above_it_as": "HfF₅"}, "doubts": ["Some of these results are doubtful; see the notes after them."], "the_kicked_atoms": {"about": "In r²SCAN, before the kick. Bonds are judged by distance, up to 1.25 times the covalent radii's sum, but none is counted between a compound's cations, and only one for an H on a non-metal. Bader's charges scatter by about 0.1 e between like atoms.", "kicked_mass_Da": 197.5, "depth_of_the_Hf_under_the_highest_atom_Å": 2.21, "bonds_to_the_rest_Å": {"Hf–O": [2.1], "Hf–F": [2.03, 2.08, 2.16, 2.16, 2.2]}, "bonds_within_the_group_Å": {"Hf–F": [1.88]}, "Bader_charges_e": {"the_kicked_Hf": 2.8, "the_whole_group": 2.15, "mean_of_the_atoms_that_hold_it": {"F": -0.74, "O": -1.28}}, "the_slab's_gap_on_these_k_points_eV": 4.48}, "frozen_removal_energy": {"about": "The energy to take the kicked atoms far away with every atom frozen, theirs and the slab's, as single points on the r²SCAN structure. The slab and the free atoms are each neutral, and each the lowest that a few starting spins led to. The other methods start from r²SCAN's electronic states, and only rVV10 has long-range dispersion. Nothing relaxes, so it's more than a desorption energy.", "eV": {"r²SCAN": 21.73, "r²SCAN+rVV10": 22.05, "PBEsol": 20.93, "RPBE": 18.87, "HSE06": 22.32}, "the_methods": "agree that it costs energy", "spread_eV": 3.45, "spread_%_of_r²SCAN's": 15.9, "moments_in_r²SCAN_μB": {"free HfF": 1, "the slab that is left": 2.99}}, "trials_in_r²SCAN": [{"kick_eV": 10.0, "outcome": "HfF₅ comes clear, but would fall back", "after_fs": 401, "steps_calculated": 135, "highest_rise_of_the_group's_centre_Å": 5.36, "binding_that_remains_eV": 4.31, "spare_eV": -3.79, "drift_of_the_total_energy_%_of_the_kick": 8.5}, {"kick_eV": 14.51, "outcome": "HfF₅ comes clear, but would fall back", "after_fs": 248, "steps_calculated": 90, "highest_rise_of_the_group's_centre_Å": 5.51, "binding_that_remains_eV": 4.37, "spare_eV": -0.38, "drift_of_the_total_energy_%_of_the_kick": 4.3}, {"kick_eV": 15.31, "outcome": "HfF₅ leaves", "after_fs": 247, "steps_calculated": 92, "highest_rise_of_the_group's_centre_Å": 5.73, "kinetic_energy_along_the_normal_eV": 5.0, "binding_that_remains_eV": 4.26, "spare_eV": 0.3, "drift_of_the_total_energy_%_of_the_kick": 4.2}, {"kick_eV": 18.83, "outcome": "HfF₅ leaves", "after_fs": 173, "steps_calculated": 75, "highest_rise_of_the_group's_centre_Å": 4.8, "kinetic_energy_along_the_normal_eV": 8.15, "binding_that_remains_eV": 4.54, "spare_eV": 3.21, "drift_of_the_total_energy_%_of_the_kick": 3.0}, {"kick_eV": 30.73, "outcome": "HfF₅ leaves", "after_fs": 121, "steps_calculated": 75, "highest_rise_of_the_group's_centre_Å": 4.4, "kinetic_energy_along_the_normal_eV": 16.46, "binding_that_remains_eV": 3.56, "spare_eV": 12.55, "drift_of_the_total_energy_%_of_the_kick": 1.7}], "the_slowest_flight_that_left": {"about": "In r²SCAN, after the kick of 15.31 eV. The rise, the kinetic energy and the pull are along the normal, for the centre of mass of the kicked atoms with any ligands that hung on them, less any that have broken away. Their moment is that within the PAW spheres, which hold only part of it.", "columns": ["fs", "rise_Å", "kinetic_energy_eV", "the_cell's_potential_energy_eV", "pull_back_eV_per_Å", "moment_μB"], "rows": [[14.71, 0.56, 13.64, 1.57, 4.85, 0.0], [27.47, 1.0, 11.13, 3.17, 6.2, 0.0], [46.53, 1.57, 7.47, 4.45, 6.17, 0.0], [65.2, 2.04, 5.61, 5.67, 1.69, 0.0], [88.45, 2.55, 4.05, 5.97, 3.96, 0.0], [114.45, 3.02, 3.18, 6.95, -0.85, 0.0], [140.55, 3.51, 4.24, 8.21, -2.1, 0.0], [164.54, 4.02, 4.91, 8.37, -0.93, 0.0], [188.53, 4.56, 5.03, 7.79, 0.7, 0.0], [209.53, 5.01, 4.63, 8.48, 1.8, 0.0], [236.53, 5.55, 3.35, 8.89, 2.78, 0.0]], "hardest_pull_eV_per_Å": 6.52, "at_a_rise_of_Å": 1.34, "as_HfF₅_comes_clear": {"angle_from_the_normal_deg": 7, "kinetic_energy_of_its_sideways_motion_eV": 0.09, "kinetic_energy_of_its_rotation_and_vibration_eV": 0.76, "kinetic_energy_of_the_slab_eV": 1.48, "largest_move_of_an_atom_of_the_slab_Å": 1.05}}, "tests_of_the_method": {"The frozen removal energy in r²SCAN on a shifted 2×2 mesh": {"eV": 21.74, "difference_eV": 0.0, "difference_%": 0.0}}, "structure": {"about": "In Å, with atoms counted from 0.", "cell": [[11.045, 0.0, 0.0], [-0.301, 10.819, 0.0], [0.0, 0.0, 26.7]], "symbols": ["O", "O", "O", "Hf", "Hf", "O", "O", "O", "Hf", "O", "Hf", "Hf", "O", "O", "O", "O", "O", "Hf", "O", "Hf", "Hf", "O", "O", "O", "O", "O", "O", "Hf", "O", "O", "Hf", "O", "Hf", "Hf", "O", "Hf", "O", "O", "O", "Hf", "O", "H", "H", "O", "H", "H", "O", "H", "H", "O", "Hf", "O", "O", "O", "O", "O", "Hf", "Hf", "O", "Hf", "O", "O", "Hf", "O", "O", "O", "O", "Hf", "O", "Hf", "O", "Hf", "O", "O", "Hf", "Hf", "Hf", "Hf", "O", "O", "Hf", "O", "F", "O", "Hf", "F", "F", "F", "F", "F", "F", "F", "F", "F", "F", "O", "F", "F", "F", "F", "F"], "positions": [[4.261, 1.958, 4.916], [9.528, 8.735, 4.066], [10.165, 4.413, 4.75], [1.026, 4.792, 4.981], [-0.088, 9.996, 4.558], [4.146, 7.474, 2.655], [6.901, 8.256, 4.61], [1.971, 3.436, 3.627], [3.057, 7.979, 4.209], [5.046, 4.194, 6.951], [2.333, 1.742, 4.914], [5.618, 2.347, 6.356], [9.872, 0.572, 5.287], [7.57, 2.533, 5.751], [1.544, 9.102, 3.87], [0.983, 5.385, 6.872], [2.018, 6.307, 4.3], [8.725, 8.243, 5.782], [9.403, 6.454, 6.39], [8.717, 4.309, 6.109], [5.617, 9.168, 6.042], [10.53, 9.066, 6.431], [4.279, 2.08, 8.061], [5.564, 0.263, 6.567], [1.72, 0.124, 5.932], [3.958, 7.954, 6.117], [6.887, 7.56, 6.973], [8.797, 1.012, 6.78], [7.66, 9.826, 6.836], [9.74, 2.813, 7.216], [-0.152, 6.857, 7.828], [7.726, 4.499, 7.956], [0.732, 10.249, 7.7], [0.517, 3.438, 7.92], [1.548, 3.061, 6.13], [6.206, 5.764, 7.69], [1.466, 8.172, 7.661], [6.846, 1.814, 8.203], [5.192, 9.052, 8.168], [3.387, 7.977, 8.179], [6.962, 5.309, 5.578], [6.879, 6.044, 4.958], [6.892, 8.544, 3.691], [1.034, 0.885, 3.479], [0.503, 1.544, 3.021], [2.618, 3.776, 3.006], [4.565, 9.685, 4.312], [4.377, 10.627, 4.22], [3.936, 6.808, 2.0], [4.232, 6.129, 8.345], [4.067, 3.954, 8.799], [9.394, 8.093, 8.788], [10.029, 0.209, 8.208], [10.338, 5.018, 8.622], [5.768, 4.181, 9.701], [2.826, 10.171, 8.551], [5.177, 0.296, 8.684], [7.356, 8.704, 8.779], [1.036, 1.537, 8.377], [7.495, 3.171, 9.545], [0.128, 3.144, 10.257], [0.428, 6.856, 9.897], [4.688, 5.241, 12.832], [6.831, 6.797, 9.419], [0.457, 9.861, 9.684], [4.302, 0.459, 10.521], [6.681, 10.439, 9.56], [10.772, 1.057, 9.981], [8.398, 4.701, 10.651], [10.408, 5.108, 10.598], [8.815, 1.724, 10.263], [2.273, 10.141, 10.687], [7.932, 8.609, 10.913], [3.009, 8.133, 10.21], [10.169, 8.537, 10.725], [7.527, 6.508, 11.247], [7.992, 0.097, 11.309], [4.866, 1.095, 12.442], [9.641, 10.434, 11.259], [1.062, 5.074, 11.7], [1.645, 3.0, 11.882], [9.522, 6.748, 11.606], [3.507, -0.584, 12.547], [0.94, 8.55, 11.842], [1.957, 6.926, 11.404], [3.194, 6.779, 13.028], [3.038, 1.837, 12.932], [5.615, 6.986, 11.994], [4.941, 5.535, 14.656], [6.188, -0.492, 12.186], [6.79, 5.13, 12.649], [2.087, 4.399, 8.904], [5.156, 3.225, 12.66], [3.317, 3.045, 10.566], [3.673, 5.529, 10.97], [1.163, 11.864, 11.131], [6.443, 1.821, 11.09], [8.101, 0.992, 12.999], [2.941, 4.225, 13.113], [5.275, 0.833, 14.259], [0.242, 2.757, 13.126]], "held_atoms": [0, 1, 2, 3, 4, 5, 6, 7, 8, 9, 10, 11, 12, 13, 14, 15, 16, 17, 18, 19, 20, 21, 22, 23, 24, 25, 26, 27, 28, 29, 30, 31, 32, 33, 34, 35, 36, 37, 38, 39, 40, 41, 42, 43, 44, 45, 46, 47, 48], "kicked_atoms": [77, 99], "direction_of_the_kick": [0, 0, 1], "moves_of_over_0.2_Å_by_the_end_of_the_trial_at_15.31_eV": {"O 54": [-0.02, 0.12, -0.17], "O 60": [0.16, -0.04, 0.12], "Hf 62": [-0.07, 0.22, 0.27], "O 65": [-0.01, -0.25, -0.01], "O 66": [0.14, 0.04, 0.24], "O 70": [0.19, 0.25, -0.1], "Hf 76": [0.11, 0.57, 0.04], "Hf 77": [-0.46, -0.27, 5.72], "Hf 80": [0.18, -0.07, -0.12], "F 82": [0.22, -0.39, 5.61], "F 85": [-0.05, 0.11, 0.19], "F 86": [-0.31, -0.32, 4.43], "F 87": [0.21, 0.1, 0.38], "F 88": [0.23, -0.21, 0.2], "F 89": [-1.05, 1.13, 4.08], "F 90": [-0.46, -0.32, -0.4], "F 92": [0.34, -0.79, 5.3], "F 94": [0.15, 0.29, 0.19], "F 96": [0.16, 0.39, -0.13], "F 97": [-0.53, 0.09, 0.11], "F 98": [0.37, -0.2, -0.1], "F 99": [-0.51, -0.02, 5.83], "F 100": [0.97, -0.16, 0.37]}}, "notes_on_the_results": {"doubts": ["At 15.31 eV, HfF₅ came clear with no moment, though it has an odd number of electrons when neutral. So it's probably an ion there, and the binding that remains, 4.26 eV (28% of the kick), includes the cost of making it neutral. As an ion, it may leave after a weaker kick."]}, "run_times": ["r²SCAN relaxation in VASP (101 atoms): 491 s on 32 vCPUs (AMD EPYC).", "single point in VASP (r²SCAN), 9 runs (95 to 101 atoms): 95 to 1,180 s each on 32 vCPUs (AMD EPYC, Intel Xeon).", "single points of a free atom or molecule in VASP, in several spin states (r²SCAN), 6 runs (2 to 6 atoms): 152 to 505 s each on 16 vCPUs (AMD EPYC, Intel Xeon).", "a leg of a r²SCAN trajectory in VASP, 9 runs (101 atoms): 1,551 to 4,571 s each on 32 vCPUs (AMD EPYC, Intel Xeon).", "single points in VASP (r²SCAN, r²SCAN+rVV10, PBEsol, RPBE), 2 runs (99 to 101 atoms): 240 to 1,376 s each on 32 vCPUs (Intel Xeon).", "single points of a free atom or molecule in VASP, in several spin states (r²SCAN, r²SCAN+rVV10, PBEsol, RPBE) (2 atoms): 197 s on 16 vCPUs (Intel Xeon).", "r²SCAN single point in VASP, with Bader's charges by critic2 (101 atoms): 127 s on 32 vCPUs (AMD EPYC).", "single points in VASP (r²SCAN, HSE06), 2 runs (99 to 101 atoms): 777 to 3,584 s each on 32 vCPUs (AMD EPYC).", "single points of a free atom or molecule in VASP, in several spin states (r²SCAN, HSE06) (2 atoms): 232 s on 16 vCPUs (Intel Xeon)."]}